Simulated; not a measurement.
{"material": "ZrSe₂ on MoTe₂", "family": "stacked monolayers of transition-metal dichalcogenides", "design": {"first": "MoTe2", "second": "ZrSe2"}, "what": "The band offsets of one monolayer on another. The barrier for an electron is the second sheet's conduction edge less the first's, and for a hole the first's valence edge less the second's. Where a sheet's two faces are of different elements, the one named last faces the other sheet. A polar sheet's free structure may be given either way up. No sheet's stability was tested. Structures are Cartesian, in Å.", "method": "Each free sheet is relaxed in r²SCAN+rVV10 within its structure type, after a rough relaxation in PBEsol. Its band edges against the vacuum are HSE06's, with r²SCAN's shift by spin–orbit coupling. A slightly strained common cell, relaxed in r²SCAN+rVV10, adds the dipole that joining makes. It stands for a twisted or incommensurate stack, on which the spacing and binding depend. The sheets' mixing of states and screening of each other are left out, as are excitons, and an alloy is one ordered cell. All is in VASP, without spin polarisation.", "check_against_measurements": {"summary": "Five measured barriers for electrons, all between dichalcogenides of Mo, W or Pt, were missed by 0.07 eV on average, and the difference between two that share a sheet by 0.13 eV, against 0.29 for predicting no change. Three are differences of excitons' energies that neglect their binding, so are probably too small (Baranowski 2017, Catanzaro 2023, Zhao 2024), one is converted from a valence offset (Li 2021, with Goryca 2019's gaps), and the only one from tunnelling spectra was missed by 0.26 eV (Zhang 2025). No polar sheet, no sheet of Zr, Hf or Pd, and no gap or binding energy was checked.", "properties": {"barrier for electrons": {"bar": "missed, with only five measured junctions and four independent changes, where it asks for six of each (their error in a change was 0.13 eV, against 0.29 for predicting none)", "least_change_taken_as_resolved": "0.3 eV"}}, "failed": {"barrier for holes": "an error in a change of 1.12 eV, against a bar of 0.35 and 1.07 for predicting no change, mostly through three doubtful measurements among nine"}}, "first": {"name": "MoTe2", "formula": "MoTe2", "structure_type": "trigonal prisms, like MoS₂", "edges_against_the_facing_vacuum_eV": {"r2SCAN": {"valence": -5.036, "conduction": -3.867}, "HSE06": {"valence": -5.216, "conduction": -3.713}, "HSE06_with_spin_orbit_shift": {"valence": -5.084, "conduction": -3.716}}, "edges_in_this_cell's_zone": ["K", "K"], "gap_eV": 1.367, "least_direct_gap_eV": 1.367, "vacuum_rise_from_far_to_facing_side_eV": 0.0, "before_relaxing": {"symbols": ["Te", "Mo", "Te"], "cell": [[3.5894, 0.0, 0.0], [-1.7947, 3.108512, 0.0], [0.0, 0.0, 17.58497]], "positions": [[0.0, 2.072341, 7.0], [0.0, 0.0, 8.792485], [0.0, 2.072341, 10.58497]]}, "relaxed": {"symbols": ["Te", "Mo", "Te"], "cell": [[3.542262, 0.0, 0.0], [-1.771131, 3.067689, 0.0], [0.0, 0.0, 17.591053]], "positions": [[-0.0, 2.045126, 7.0], [-0.0, 0.0, 8.795526], [-0.0, 2.045126, 10.591053]]}}, "second": {"name": "ZrSe2", "formula": "ZrSe2", "structure_type": "octahedra, like CdI₂", "edges_against_the_facing_vacuum_eV": {"r2SCAN": {"valence": -5.984, "conduction": -5.126}, "HSE06": {"valence": -6.212, "conduction": -4.981}, "HSE06_with_spin_orbit_shift": {"valence": -6.053, "conduction": -4.978}}, "edges_in_this_cell's_zone": ["Γ", "M"], "gap_eV": 1.075, "least_direct_gap_eV": 1.757, "vacuum_rise_from_far_to_facing_side_eV": -0.0, "before_relaxing": {"symbols": ["Se", "Zr", "Se"], "cell": [[3.8896, 0.0, 0.0], [-1.9448, 3.368492, 0.0], [0.0, 0.0, 17.069465]], "positions": [[0.0, 2.245662, 7.0], [0.0, 0.0, 8.534733], [1.9448, 1.122831, 10.069465]]}, "relaxed": {"symbols": ["Se", "Zr", "Se"], "cell": [[3.796468, 0.0, 0.0], [-1.898234, 3.287837, 0.0], [0.0, 0.0, 17.132523]], "positions": [[-0.0, 2.191892, 7.0], [-0.0, 0.0, 8.566262], [1.898234, 1.095946, 10.132523]]}}, "alignment": "type II, with electrons in ZrSe₂ and holes in MoTe₂, 0.31 eV apart", "barriers_from_first_into_second_eV": {"electron": -1.06, "hole": 0.768}, "stack": {"principal_strains": [[0.015, 0.015], [-0.0143, -0.0143]], "spacing_A": 3.609, "rigid_binding_meV_per_A2": 15.95, "rise_of_second_sheet_by_the_dipole_eV": 0.202, "before_relaxing": {"symbols": ["Te", "Mo", "Te", "Te", "Mo", "Te", "Te", "Mo", "Te", "Te", "Mo", "Te", "Te", "Mo", "Te", "Te", "Mo", "Te", "Te", "Mo", "Te", "Te", "Mo", "Te", "Te", "Mo", "Te", "Te", "Mo", "Te", "Te", "Mo", "Te", "Te", "Mo", "Te", "Te", "Mo", "Te", "Se", "Zr", "Se", "Se", "Zr", "Se", "Se", "Zr", "Se", "Se", "Zr", "Se", "Se", "Zr", "Se", "Se", "Zr", "Se", "Se", "Zr", "Se", "Se", "Zr", "Se", "Se", "Zr", "Se", "Se", "Zr", "Se", "Se", "Zr", "Se", "Se", "Zr", "Se"], "cell": [[12.962968, 0.0, 0.0], [-6.481485, 11.226259, 0.0], [0.0, 0.0, 24.152576]], "positions": [[-1.495728, 8.923437, 7.0], [-2.991455, 10.362701, 8.795526], [-1.495728, 8.923437, 10.591053], [1.994302, 8.059878, 7.0], [0.498575, 9.499142, 8.795526], [1.994302, 8.059878, 10.591053], [5.484332, 7.19632, 7.0], [3.988605, 8.635584, 8.795526], [5.484332, 7.19632, 10.591053], [8.974362, 6.332761, 7.0], [7.478634, 7.772025, 8.795526], [8.974362, 6.332761, 10.591053], [-0.498576, 5.469203, 7.0], [-1.994304, 6.908467, 8.795526], [-0.498576, 5.469203, 10.591053], [2.991454, 4.605645, 7.0], [1.495726, 6.044909, 8.795526], [2.991454, 4.605645, 10.591053], [6.481484, 3.742086, 7.0], [4.985756, 5.18135, 8.795526], [6.481484, 3.742086, 10.591053], [9.971514, 2.878528, 7.0], [8.475786, 4.317792, 8.795526], [9.971514, 2.878528, 10.591053], [0.498575, 2.01497, 7.0], [-0.997152, 3.454234, 8.795526], [0.498575, 2.01497, 10.591053], [3.988605, 1.151411, 7.0], [2.492878, 2.590675, 8.795526], [3.988605, 1.151411, 10.591053], [7.478635, 0.287853, 7.0], [5.982908, 1.727117, 8.795526], [7.478635, 0.287853, 10.591053], [4.48718, 10.650553, 7.0], [9.472938, 0.863558, 8.795526], [4.48718, 10.650553, 10.591053], [-4.985758, 9.786995, 7.0], [0.0, 0.0, 8.795526], [-4.985758, 9.786995, 10.591053], [8.951978, 0.169999, 17.152576], [10.032226, 2.041043, 15.586314], [7.871731, 2.041043, 14.020053], [5.711236, 5.783129, 17.152576], [6.791483, 7.654173, 15.586314], [4.630988, 7.654172, 14.020053], [5.711236, 2.041043, 17.152576], [6.791484, 3.912086, 15.586314], [4.630989, 3.912086, 14.020053], [-0.770249, 9.525215, 17.152576], [6.791484, 0.17, 15.586314], [4.630989, 0.17, 14.020053], [2.470493, 7.654172, 17.152576], [3.550741, 9.525216, 15.586314], [1.390246, 9.525216, 14.020053], [2.470494, 3.912086, 17.152576], [3.550741, 5.783129, 15.586314], [1.390247, 5.783129, 14.020053], [2.470494, 0.169999, 17.152576], [3.550742, 2.041043, 15.586314], [1.390247, 2.041043, 14.020053], [-0.770248, 5.783129, 17.152576], [0.309999, 7.654173, 15.586314], [-1.850496, 7.654172, 14.020053], [-0.770248, 2.041043, 17.152576], [0.31, 3.912086, 15.586314], [-1.850495, 3.912086, 14.020053], [5.711235, 9.525215, 17.152576], [0.31, 0.17, 15.586314], [11.112473, 0.17, 14.020053], [-4.010991, 7.654172, 17.152576], [-2.930743, 9.525216, 15.586314], [-5.091238, 9.525216, 14.020053], [8.951978, 3.912086, 17.152576], [-2.930743, 5.783129, 15.586314], [7.871731, 5.783129, 14.020053]]}, "relaxed": {"symbols": ["Te", "Mo", "Te", "Te", "Mo", "Te", "Te", "Mo", "Te", "Te", "Mo", "Te", "Te", "Mo", "Te", "Te", "Mo", "Te", "Te", "Mo", "Te", "Te", "Mo", "Te", "Te", "Mo", "Te", "Te", "Mo", "Te", "Te", "Mo", "Te", "Te", "Mo", "Te", "Te", "Mo", "Te", "Se", "Zr", "Se", "Se", "Zr", "Se", "Se", "Zr", "Se", "Se", "Zr", "Se", "Se", "Zr", "Se", "Se", "Zr", "Se", "Se", "Zr", "Se", "Se", "Zr", "Se", "Se", "Zr", "Se", "Se", "Zr", "Se", "Se", "Zr", "Se", "Se", "Zr", "Se"], "cell": [[12.962968, 0.0, 0.0], [-6.481485, 11.226259, 0.0], [0.0, 0.0, 24.341584]], "positions": [[-1.495565, 8.923719, 7.000394], [-2.98994, 10.364147, 8.774991], [-1.493205, 8.926739, 10.553382], [1.994415, 8.05956, 7.000481], [0.500134, 9.499322, 8.776485], [1.995516, 8.056218, 10.556192], [5.484282, 7.196268, 7.000176], [3.988735, 8.633076, 8.775205], [5.48741, 7.19364, 10.548353], [8.974362, 6.332714, 7.000445], [7.479649, 7.77135, 8.774725], [8.978696, 6.334699, 10.551472], [-0.498899, 5.46917, 7.000512], [-1.993293, 6.90986, 8.776083], [-0.499527, 5.470376, 10.557801], [2.991393, 4.605436, 7.000544], [1.495321, 6.044057, 8.776453], [2.989406, 4.605712, 10.556081], [6.481442, 3.741954, 7.001024], [4.985598, 5.17948, 8.776511], [6.482306, 3.742292, 10.5555], [9.971511, 2.878446, 7.000316], [8.475597, 4.318066, 8.776928], [9.970316, 2.877433, 10.55423], [0.49836, 2.015066, 7.000177], [-0.999386, 3.455416, 8.775991], [0.493339, 2.015958, 10.547567], [3.988412, 1.151285, 7.000238], [2.491543, 2.591076, 8.775767], [3.98605, 1.154744, 10.550608], [7.478629, 0.2879, 7.000498], [5.98331, 1.727262, 8.777085], [7.477985, 0.286369, 10.555268], [4.486915, 10.650388, 7.000124], [9.472032, 0.86349, 8.776272], [4.485914, 10.645677, 10.545408], [-4.985703, 9.786895, 7.0], [-0.001235, 0.000127, 8.774069], [-4.984588, 9.788871, 10.540362], [8.950273, 0.170029, 17.340404], [10.033794, 2.041783, 15.751366], [7.87173, 2.042237, 14.156547], [5.710719, 5.78299, 17.340409], [6.792068, 7.655869, 15.749767], [4.62661, 7.656868, 14.163608], [5.711783, 2.041597, 17.340146], [6.791399, 3.91262, 15.752754], [4.631001, 3.911808, 14.156722], [-0.769983, 9.52404, 17.340927], [6.791427, 0.169281, 15.752026], [4.633021, 0.166613, 14.161425], [2.469609, 7.654501, 17.340445], [3.551985, 9.525433, 15.750262], [1.388445, 9.526147, 14.156875], [2.471472, 3.913012, 17.340871], [3.550162, 5.783243, 15.750687], [1.390484, 5.783964, 14.154488], [2.471096, 0.170477, 17.340999], [3.55071, 2.041464, 15.751222], [1.394715, 2.041983, 14.164677], [-0.769803, 5.782788, 17.340253], [0.310882, 7.655157, 15.750124], [-1.85147, 7.650307, 14.158717], [-0.769417, 2.042169, 17.340875], [0.310175, 3.911842, 15.750314], [-1.848652, 3.912783, 14.157284], [5.710717, 9.524802, 17.341584], [0.309767, 0.169493, 15.749107], [11.112822, 0.173979, 14.166962], [-4.009882, 7.652699, 17.340777], [-2.93104, 9.525353, 15.749972], [-5.092106, 9.522791, 14.172077], [8.952781, 3.911142, 17.340656], [-2.931211, 5.78403, 15.750937], [7.868573, 5.781154, 14.160664]]}}, "run_times": ["r²SCAN+rVV10 relaxation of a free sheet in VASP, on 9×9 k-points (3 atoms): 271 s on 16 vCPUs (Intel Xeon).", "r²SCAN and HSE06 bands of a free sheet in VASP, on 18×18 k-points (3 atoms): 262 s on 16 vCPUs (Intel Xeon).", "r²SCAN bands of a free sheet with spin–orbit coupling in VASP, on 36×36 k-points (3 atoms): 440 s on 16 vCPUs (Intel Xeon).", "r²SCAN+rVV10 relaxation of a free sheet in VASP, on 8×8 k-points (3 atoms): 303 s on 16 vCPUs (Intel Xeon).", "r²SCAN and HSE06 bands of a free sheet in VASP, on 12×12 k-points (3 atoms): 206 s on 16 vCPUs (AMD EPYC).", "r²SCAN bands of a free sheet with spin–orbit coupling in VASP, on 24×24 k-points (3 atoms): 168 s on 16 vCPUs (AMD EPYC).", "r²SCAN+rVV10 search for the stack's spacing in VASP, on 2×2 k-points (75 atoms): 18,286 s on 60 vCPUs (AMD EPYC).", "r²SCAN+rVV10 relaxation of the stack in VASP, on 2×2 k-points (75 atoms): 11,725 s on 60 vCPUs (AMD EPYC).", "r²SCAN+rVV10 energy and dipole of the stack in VASP, on 2×2 k-points (75 atoms): 1,413 s on 60 vCPUs (Intel Xeon).", "r²SCAN+rVV10 energy and dipole of the stack's lower sheet in VASP, on 2×2 k-points (39 atoms): 440 s on 60 vCPUs (Intel Xeon).", "r²SCAN+rVV10 energy and dipole of the stack's upper sheet in VASP, on 2×2 k-points (36 atoms): 3,421 s on 60 vCPUs (AMD EPYC)."]}